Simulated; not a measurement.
{"step": "HI* + O* → OH* + I*", "face": "Ni₂Al₃(10-11)", "about": "Part of a network of reactions for the thermal atomic layer deposition of Ni2Al3 on itself. The slab was cut from the crystal at rev-vdW-DF2's lattice (a = 4.023, c = 4.895 Å), and is 8.5 Å thick, with its lowest 56% of atoms held and Al outermost. In rev-vdW-DF2 it had the lowest surface energy of 27 endings of 9 low-index faces that aren't polar, each in its smallest cell, at chemical potentials midway between those of the film's equilibria with its two neighbouring solids. In rev-vdW-DF2's tests of this slab with Cl, CO and an adatom, a finer k-mesh than the energies' moved an energy of adsorption by up to 0.01 eV (0.9%), a wider cell (where the site was the same) by 0.01 eV (0.9%), and more held layers by 0.04 eV (2.9%), where the percentages are of those energies' mean size.", "method": "Plane-wave PAW DFT in our DFT code. rev-vdW-DF2 made the structures and vibrations, from starts that learned potentials proposed, and r²SCAN+rVV10, optB88-vdW and RPBE are single points on those structures. optB88-vdW is close kin to rev-vdW-DF2, so their agreement shows little, and RPBE has no dispersion, so it binds large fragments too weakly. A star marks what is adsorbed. Each fragment is alone in its cell on a clean face, where a film that grows is crowded and rough. Energies are electronic, with no zero-point energy unless they say so. The slab is Al60Ni30, with its lowest 50 atoms held, in a cell of 1.21 nm² by 25 Å, with a dipole correction. Its k-mesh is 2×2 shifted for structures and 3×3 for energies, which are extrapolated from a Gaussian smearing of 0.2 eV. Each energy had a search for lower electronic states. rev-vdW-DF2's also tested for a magnet, and the other methods have spin only where it found one. Wavenumbers are with the slab held still, so by the reduced mass the stretch of a bond to one of its atoms is too low, by up to about half where that atom is much the lighter. Reactants and products are each at their lowest found, and apart, from runs that aren't among those timed here. Atoms count as bonded within 1.22 times the sum of their covalent radii plus 0.1 Å, and hollows of different stacking aren't told apart.", "search": "The learned potential PET-MAD began 18 scans and 40 guesses with the bonds half made, and refined the lowest, which it also tried at 24 other places. Another learned potential climbed from 32 copies of the lowest tops. DFT tried 1 of the lowest paths, and a lower one may exist. Moves between sites and conformers are taken to be faster than the step. One calculator jumped between all these structures, which is the likely cause of any warning on its trajectory's energy.", "known_errors": ["Against 15 barriers of small molecules on Ru, Rh, Ir and NiAl, derived from measurements (three are those of functionals that match molecular beams, one of them RPBE), the mean absolute error was 0.41 eV (46% of the mean size) in rev-vdW-DF2, 0.50 (55%) in r²SCAN+rVV10, 0.35 (39%) in optB88-vdW and 0.16 (18%) in RPBE. On average rev-vdW-DF2 put the 7 from the gas 0.56 eV (77%) too low, the 5 splittings on the surface 0.29 eV (31%) too low and the 3 recombinations 0.28 eV (22%) too high. In rev-vdW-DF2, 29 differences between them of over 0.2 eV (0.87 on average) were 58% off, and 86% had the right sign. So rev-vdW-DF2 missed our pass mark (0.2 eV and 25%, with differences under 50% off and 85% right in sign). RPBE met it. Trends between faces are barely tested. No measured case had a halogen, a precursor or a large ligand, or was on Mo or a silicide.", "A random 162 steps were searched again on PET-MAD alone, about three times as hard and from another seed. In rev-vdW-DF2 its top was over 0.1 eV lower (about 14% of a typical barrier) in 24, and that much higher in 11. Only 10 of the lower ones were converged saddles that lead to the products, and those were at most 0.5 eV lower.", "As a test of the program alone, VASP made r²SCAN+rVV10 single points on the same structures for 1099 steps of smaller fragments without spin. Its barriers differed from our DFT code's by a mean 0.004 eV (0.6% of their mean size), and by at most 0.03."], "outcome": "The top is a saddle that was converged on DFT's forces, with a negative curvature along its mode. DFT relaxations from its two sides gave the structures before and after it. Those could stop at 0.05 eV/Å, so either may be a shelf and no true minimum.", "top_above_the_reactants_eV": {"rev-vdW-DF2": 0.16, "r²SCAN+rVV10": 0.11, "optB88-vdW": 0.17, "RPBE": 0.2, "range": "0.09 eV, 56% of their mean size (0.06 eV without RPBE)"}, "reaction_energy_eV": {"rev-vdW-DF2": -1.45, "r²SCAN+rVV10": -1.63, "optB88-vdW": -1.42, "RPBE": -1.61, "range": "0.21 eV, 14% of their mean size (0.21 eV without RPBE)", "signs": "agree"}, "rates": {"about": "By transition-state theory, at kT/h over the highest in free energy of the top and the two sides, with no tunnelling, diffusion or count of equivalent paths. Where two fragments meet, a constant is per site, and is to be multiplied by both coverages. The adsorbate's atoms vibrate harmonically on a rigid slab, with imaginary modes and those under 50 cm⁻¹ raised to that, which understates the entropy of what is loosely bound.", "°C": [200, 300, 400], "forward": {"rev-vdW-DF2_zero_point_change_to_the_top_eV": -0.01, "rev-vdW-DF2_prefactor_over_the_top_at_300_°C_per_s": "1.3e+12", "log10_rate_constant_per_s": {"rev-vdW-DF2": [10.5, 10.8, 11.0], "r²SCAN+rVV10": [11.0, 11.2, 11.3], "optB88-vdW": [10.4, 10.7, 10.9], "RPBE": [10.0, 10.4, 10.6], "range": [1.0, 0.8, 0.7], "range_without_RPBE": [0.6, 0.5, 0.4]}}, "backward": {"rev-vdW-DF2_zero_point_change_to_the_top_eV": -0.15, "rev-vdW-DF2_prefactor_over_the_top_at_300_°C_per_s": "2.5e+12", "log10_rate_constant_per_s": {"rev-vdW-DF2": [-3.2, -0.4, 1.5], "r²SCAN+rVV10": [-4.6, -1.6, 0.5], "optB88-vdW": [-2.9, -0.2, 1.7], "RPBE": [-5.3, -2.2, 0.0], "range": [2.4, 2.0, 1.7], "range_without_RPBE": [1.7, 1.4, 1.2]}}}, "in_rev-vdW-DF2": {"apart": {"HI*": "I to 1 Al", "O*": "O to 3 Al", "I*": "I to 2 Al", "OH*": "O to 2 Al"}, "along_the_path": {"before": {"eV_against_the_top_on_the_structures_mesh": -0.03, "parting_I1–H2_Å": 1.65, "forming_H2–O3_Å": 2.02, "bonded": "O to 3 Al"}, "top": {"eV_against_the_top_on_the_structures_mesh": 0.0, "parting_I1–H2_Å": 1.73, "forming_H2–O3_Å": 1.57, "bonded": "I to 1 Al; O to 3 Al"}, "after": {"eV_against_the_top_on_the_structures_mesh": -1.15, "parting_I1–H2_Å": 3.37, "forming_H2–O3_Å": 0.98, "bonded": "I to 2 Al; O to 2 Al"}}, "at_the_top": {"bonds_to_the_slab_Å": {"I1–Al(s)": [3.21], "O3–Al(s)": [1.9, 1.9, 1.95]}, "own_bonds_Å": {"I1–H2": 1.73}, "bader_charge_e": -1.78, "bader_charges_e": {"I1": -0.24, "H2": 0.17, "O3": -1.71}, "work_function_eV": {"clean": 3.87, "with_it": 4.0}, "largest_move_of_a_slab_atom_Å": 0.46, "wavenumbers_cm-1": "123i 16 30 190 340 380 547 594 1331", "structure_Å": "I1 0.00 0.00 3.15; H2 0.49 1.33 2.16; O3 0.68 2.02 0.76; Al(s) 0.22 0.30 -0.04; Al(s) -0.81 2.88 -0.04; Al(s) 1.94 3.17 -0.09"}}, "run_times": ["a search for a fragment's poses with the learned potential PET-MAD (92 atoms): 153 s on 16 vCPUs (AMD EPYC).", "a search for a step's saddles with the learned potential PET-MAD (93 atoms): 2,620 s on 16 vCPUs (Intel Xeon).", "rev-vdW-DF2 search for a saddle and its ends in our DFT code, with the learned potential PET-MAD choosing the steps (93 atoms): 1,040 s on 16 vCPUs (AMD EPYC).", "rev-vdW-DF2 relaxation of a slab in our DFT code (90 atoms): 31 s on 16 vCPUs (AMD EPYC).", "rev-vdW-DF2 single point on a slab in our DFT code, with a search for lower electronic states, 3 runs (90 to 93 atoms): 43 to 650 s each on 16 vCPUs (AMD EPYC, Intel Xeon).", "r²SCAN+rVV10 single point on a slab in our DFT code, with a search for lower electronic states, 2 runs (90 to 93 atoms): 135 to 149 s each on 16 vCPUs (AMD EPYC).", "optB88-vdW single point on a slab in our DFT code, with a search for lower electronic states, 2 runs (90 to 93 atoms): 32 to 54 s each on 16 vCPUs (AMD EPYC).", "RPBE single point on a slab in our DFT code, with a search for lower electronic states, 2 runs (90 to 93 atoms): 42 to 44 s each on 16 vCPUs (AMD EPYC, Intel Xeon).", "searches for saddles and their ends with a learned potential, and not DFT (93 atoms): 30 s on one shared H100.", "rev-vdW-DF2 force constants of an adsorbate by finite differences in our DFT code (93 atoms): 484 s on 16 vCPUs (Intel Xeon)."]}